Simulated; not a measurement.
{"material": "amorphous Be₀.₇Mg₀.₃O₀.₇₃N₀.₁₈ on InAs", "family": "amorphous insulators on silicon, germanium and other cubic channels", "design": {"channel": "InAs", "host": "Be", "guest": "Mg", "share": 0.3, "nitrogen": 0.2}, "what": "one periodic stack of amorphous Be₀.₇Mg₀.₃O₀.₇₃N₀.₁₈ and InAs(001), with two interfaces", "formula": "Be84In48Mg36As40N24O96", "method": "A stack is periodic, with two abrupt interfaces on InAs(001), and has no native oxide, interlayer, hydrogen or fixed charge. Both of the channel's faces end in In. The insulator has just enough extra anions to take the electrons of the faces' cut bonds. The insulator was melted and quenched between the faces by the learned potential PET-MAD, with every mass set to 25 u, under restraints that keep the channel whole, its back bonds free of anions, the anions apart and the film unpolarised. Then r²SCAN relaxed it for up to about eight steps at one k-point, with the channel's inner planes held, and lined up the two sides by the potentials at their atoms. The insulator's edges are medians over 6 cells of the glass alone, which PET-MAD quenched and r²SCAN relaxed. They are from PBE0 with 1/ε∞ of exact exchange, in one snapshot of PET-MAD's zero-point and 300 K vibrations. The channel's edges are HSE06's at r²SCAN's lattice, with the valence edge raised as spin–orbit coupling raises r²SCAN's. The code is our DFT code, but for the channel's lattice and spin–orbit shift and the glass's ε∞, which are VASP's.", "check_against_measurements": {"summary": "This method failed its check, against internal photoemission from one group on 12 channels and photoemission from seven groups on silicon. Between channels, a change in the insulator's conduction edge over the channel's valence edge was 0.68 eV off (root mean square), where 0.5 was allowed and predicting no change gives 0.70. A change of insulator was 0.69 eV off for electrons, against 0.64, and 0.87 for holes, against 0.92. Without silica, both were about twice as far off as predicting no change. Against internal photoemission, the conduction edges of insulators other than silica lay 0.5 eV too low on silicon, on average, and 0.5 eV too high on germanium. Barriers for holes were 0.7 eV too high on average, and Al₂O₃'s and HfO₂'s on silicon 0.9 to 2.3 eV too high. Nine of the alloy channels weren't compared, SiGe among them. The channel's gap, which the barrier for electrons subtracts, is unchecked, as are the density, the permittivity and the bonds.", "properties": {}}, "caveats": ["The potential feels no long-range field, and it sets where the ions near the interface end up, and so the interface's dipole. Melting eight pairs again in r²SCAN moved their mean barriers by up to 0.7 eV, and the standard errors leave that out.", "A stack has a gap if r²SCAN gives it over 0.3 eV at its one k-point. The others are averaged in, and the mean is unsound if they are the majority.", "By our own rule, a cell is partly crystallised if its cations' strongest Bragg peak is over half a perfect crystal's. Glassy ones have 0.15 to 0.4 of it, and some lie between.", "The hybrid's gaps of these glasses can miss those of real films by about 2 eV either way. Silica's is 9.9 eV against a measured 8.9 (Afanas'ev and Stesmans, 2000)."], "this_stack": {"electron_barrier_ev": 3.749, "hole_barrier_ev": 1.844, "r2scan_gap_at_one_k_point_ev": 0.955}, "mean_of_all_stacks": {"electron_barrier_ev": 3.665, "hole_barrier_ev": 1.927, "percent_with_a_gap": 80.0}, "partly_crystallised": false, "strongest_bragg_peak_of_the_cations": 0.123, "mean_atom_of_the_channel_faces": {"bonds_to_insulator_anions": 2.062, "bonds_to_insulator_cations": 0.5, "bonds_along_the_face": 0.0, "share_with_under_four_bonds": 0.062}, "largest_force_left_ev_angstrom": 0.087, "quench_ps": 15.0, "structure_from_learned_potential": {"lattice_angstrom": [[12.219, 0.0, 0.0], [0.0, 12.219, 0.0], [0.0, 0.0, 33.382]], "sites_fractional": [["In", 0.9702, 0.9831, 0.465], ["In", 0.2259, 0.279, 0.447], ["In", 0.9667, 0.5794, 0.4857], ["In", 0.2646, 0.7287, 0.4609], ["In", 0.5191, 0.0525, 0.4578], ["In", 0.734, 0.2193, 0.462], ["In", 0.555, 0.5364, 0.4495], ["In", 0.743, 0.7645, 0.4525], ["As", 0.0986, 0.4074, 0.4101], ["As", 0.364, 0.1382, 0.4135], ["As", 0.1265, 0.8708, 0.4208], ["As", 0.3829, 0.6158, 0.41], ["As", 0.6422, 0.3697, 0.4122], ["As", 0.8738, 0.119, 0.4138], ["As", 0.6117, 0.8943, 0.4127], ["As", 0.8806, 0.6357, 0.4147], ["In", 0.0047, 0.2544, 0.3666], ["In", 0.2439, 0.9959, 0.3684], ["In", 0.0077, 0.7551, 0.3679], ["In", 0.2474, 0.4953, 0.3647], ["In", 0.5027, 0.2556, 0.3661], ["In", 0.7501, 0.0017, 0.3652], ["In", 0.4993, 0.7526, 0.3659], ["In", 0.7589, 0.5039, 0.3664], ["As", 0.125, 0.125, 0.3203], ["As", 0.375, 0.375, 0.3203], ["As", 0.125, 0.625, 0.3203], ["As", 0.375, 0.875, 0.3203], ["As", 0.625, 0.125, 0.3203], ["As", 0.875, 0.375, 0.3203], ["As", 0.625, 0.625, 0.3203], ["As", 0.875, 0.875, 0.3203], ["In", 0.0, 0.0, 0.2745], ["In", 0.25, 0.25, 0.2745], ["In", 0.0, 0.5, 0.2745], ["In", 0.25, 0.75, 0.2745], ["In", 0.5, 0.0, 0.2745], ["In", 0.75, 0.25, 0.2745], ["In", 0.5, 0.5, 0.2745], ["In", 0.75, 0.75, 0.2745], ["As", 0.125, 0.375, 0.2288], ["As", 0.375, 0.125, 0.2288], ["As", 0.125, 0.875, 0.2288], ["As", 0.375, 0.625, 0.2288], ["As", 0.625, 0.375, 0.2288], ["As", 0.875, 0.125, 0.2288], ["As", 0.625, 0.875, 0.2288], ["As", 0.875, 0.625, 0.2288], ["In", 0.0, 0.25, 0.183], ["In", 0.25, 0.0, 0.183], ["In", 0.0, 0.75, 0.183], ["In", 0.25, 0.5, 0.183], ["In", 0.5, 0.25, 0.183], ["In", 0.75, 0.0, 0.183], ["In", 0.5, 0.75, 0.183], ["In", 0.75, 0.5, 0.183], ["As", 0.125, 0.125, 0.1373], ["As", 0.375, 0.375, 0.1373], ["As", 0.125, 0.625, 0.1373], ["As", 0.375, 0.875, 0.1373], ["As", 0.625, 0.125, 0.1373], ["As", 0.875, 0.375, 0.1373], ["As", 0.625, 0.625, 0.1373], ["As", 0.875, 0.875, 0.1373], ["In", 0.9976, 0.003, 0.0922], ["In", 0.2474, 0.2537, 0.0932], ["In", 0.9964, 0.5055, 0.0914], ["In", 0.2542, 0.7487, 0.0932], ["In", 0.5039, 0.9984, 0.0914], ["In", 0.7486, 0.2515, 0.0909], ["In", 0.4964, 0.5043, 0.0909], ["In", 0.7528, 0.7483, 0.0918], ["As", 0.1488, 0.4013, 0.0473], ["As", 0.3654, 0.1218, 0.0486], ["As", 0.1351, 0.8827, 0.0485], ["As", 0.3864, 0.6428, 0.0439], ["As", 0.6231, 0.3824, 0.0443], ["As", 0.8795, 0.1284, 0.0449], ["As", 0.6452, 0.8852, 0.0454], ["As", 0.8677, 0.6234, 0.0435], ["In", 0.0042, 0.2839, 0.0145], ["In", 0.2812, 0.9728, 0.0007], ["In", 0.0198, 0.7435, 0.0096], ["In", 0.2442, 0.5492, 0.9964], ["In", 0.5096, 0.2311, 0.0091], ["In", 0.7464, 0.0235, 0.9944], ["In", 0.508, 0.7824, 0.0], ["In", 0.7491, 0.492, 0.9929], ["N", 0.1188, 0.644, 0.9701], ["O", 0.796, 0.0132, 0.9328], ["Be", 0.1675, 0.5724, 0.682], ["O", 0.2086, 0.6922, 0.5606], ["O", 0.557, 0.3638, 0.6142], ["Be", 0.6277, 0.4739, 0.9096], ["N", 0.3339, 0.3296, 0.6065], ["O", 0.2749, 0.2701, 0.817], ["Be", 0.245, 0.5758, 0.8359], ["O", 0.4191, 0.9083, 0.9741], ["N", 0.7691, 0.0466, 0.6926], ["O", 0.1874, 0.987, 0.8469], ["O", 0.8994, 0.22, 0.6906], ["O", 0.7623, 0.4343, 0.5972], ["O", 0.7081, 0.2691, 0.7185], ["Mg", 0.4368, 0.2516, 0.6544], ["O", 0.9994, 0.375, 0.6312], ["Be", 0.5763, 0.2855, 0.8087], ["Mg", 0.2716, 0.6647, 0.913], ["Be", 0.8301, 0.5175, 0.57], ["Mg", 0.9246, 0.117, 0.9216], ["Be", 0.3803, 0.9193, 0.9264], ["Be", 0.6417, 0.7014, 0.5926], ["O", 0.1438, 0.7602, 0.897], ["O", 0.1202, 0.42, 0.5686], ["Be", 0.6703, 0.1053, 0.5469], ["O", 0.8455, 0.1431, 0.7857], ["N", 0.128, 0.8172, 0.674], ["O", 0.3272, 0.5352, 0.943], ["O", 0.4357, 0.999, 0.8932], ["Mg", 0.8633, 0.5122, 0.9066], ["O", 0.5381, 0.1494, 0.6304], ["O", 0.5075, 0.5117, 0.8962], ["O", 0.969, 0.0105, 0.6665], ["O", 0.7044, 0.3046, 0.8132], ["O", 0.1495, 0.9087, 0.5474], ["Mg", 0.291, 0.027, 0.7558], ["Be", 0.9022, 0.791, 0.5275], ["O", 0.8532, 0.3856, 0.8711], ["Be", 0.5969, 0.2148, 0.731], ["Be", 0.2413, 0.8842, 0.6799], ["O", 0.9031, 0.5928, 0.5977], ["Be", 0.108, 0.3806, 0.5238], ["Be", 0.127, 0.1106, 0.7244], ["Be", 0.6208, 0.2372, 0.6123], ["O", 0.0608, 0.6139, 0.703], ["Be", 0.8851, 0.393, 0.5109], ["Be", 0.3424, 0.4645, 0.7114], ["Mg", 0.3151, 0.2625, 0.5447], ["Be", 0.1005, 0.2267, 0.9202], ["Be", 0.8977, 0.7557, 0.9297], ["O", 0.8427, 0.864, 0.4956], ["Be", 0.4488, 0.4726, 0.8032], ["Be", 0.4815, 0.4631, 0.5322], ["Be", 0.1025, 0.1777, 0.5091], ["N", 0.643, 0.6555, 0.4844], ["Mg", 0.0715, 0.9394, 0.7072], ["Be", 0.2534, 0.2319, 0.6174], ["O", 0.9486, 0.2304, 0.5769], ["O", 0.3661, 0.3483, 0.901], ["Be", 0.195, 0.0865, 0.9274], ["Be", 0.3994, 0.7634, 0.7104], ["O", 0.8478, 0.6154, 0.6976], ["O", 0.3818, 0.7917, 0.9092], ["N", 0.3649, 0.7679, 0.5104], ["O", 0.8676, 0.8256, 0.6632], ["O", 0.4329, 0.5961, 0.6335], ["O", 0.6063, 0.5804, 0.5879], ["O", 0.0045, 0.4143, 0.5009], ["O", 0.2642, 0.5595, 0.7089], ["Mg", 0.6329, 0.7969, 0.6753], ["Mg", 0.8942, 0.0286, 0.8389], ["Mg", 0.7296, 0.0645, 0.75], ["O", 0.599, 0.7934, 0.5644], ["Be", 0.7696, 0.2994, 0.8918], ["N", 0.3055, 0.3544, 0.7344], ["O", 0.9639, 0.4187, 0.7232], ["Mg", 0.252, 0.6115, 0.7626], ["Be", 0.1285, 0.9301, 0.8101], ["O", 0.3666, 0.8314, 0.8259], ["Be", 0.9485, 0.7062, 0.5785], ["O", 0.2097, 0.8946, 0.7771], ["Be", 0.3409, 0.2519, 0.9308], ["O", 0.8064, 0.0766, 0.5497], ["Mg", 0.3516, 0.9807, 0.8424], ["Be", 0.8663, 0.0271, 0.5865], ["O", 0.5288, 0.7168, 0.867], ["Be", 0.1082, 0.0877, 0.8559], ["Be", 0.5784, 0.695, 0.8253], ["Be", 0.1277, 0.6552, 0.5255], ["Be", 0.4524, 0.349, 0.5883], ["Be", 0.0568, 0.7394, 0.6999], ["N", 0.8199, 0.1629, 0.8659], ["Mg", 0.3107, 0.8908, 0.5455], ["Mg", 0.4319, 0.0808, 0.5958], ["O", 0.922, 0.6813, 0.8327], ["Mg", 0.6601, 0.0442, 0.638], ["O", 0.4126, 0.1366, 0.5423], ["O", 0.3943, 0.0833, 0.7975], ["Mg", 0.7851, 0.5893, 0.643], ["Be", 0.3252, 0.6651, 0.5396], ["O", 0.1592, 0.5161, 0.8705], ["Be", 0.922, 0.0919, 0.6988], ["Mg", 0.1889, 0.7265, 0.6277], ["N", 0.0564, 0.1584, 0.8195], ["O", 0.9411, 0.5735, 0.7694], ["N", 0.7773, 0.7778, 0.9161], ["Be", 0.6586, 0.5367, 0.7936], ["O", 0.4586, 0.3393, 0.5403], ["O", 0.5595, 0.9044, 0.6391], ["O", 0.4694, 0.4874, 0.7091], ["Be", 0.0619, 0.9988, 0.5474], ["Be", 0.0625, 0.3188, 0.5939], ["O", 0.7963, 0.9583, 0.616], ["Mg", 0.6201, 0.4097, 0.7062], ["N", 0.5336, 0.5743, 0.8097], ["O", 0.6008, 0.1028, 0.9844], ["Be", 0.7983, 0.3989, 0.8258], ["Be", 0.981, 0.1288, 0.7806], ["O", 0.7591, 0.9284, 0.7803], ["Be", 0.4237, 0.7034, 0.6572], ["O", 0.1012, 0.3156, 0.8845], ["Be", 0.4009, 0.4679, 0.9155], ["O", 0.8688, 0.3713, 0.9908], ["Be", 0.8453, 0.9651, 0.6642], ["Mg", 0.0645, 0.6562, 0.8614], ["Be", 0.7772, 0.906, 0.9062], ["Mg", 0.0171, 0.8922, 0.633], ["Mg", 0.52, 0.7165, 0.5204], ["N", 0.6108, 0.1423, 0.497], ["O", 0.5753, 0.7285, 0.947], ["O", 0.5871, 0.9994, 0.8316], ["Be", 0.1062, 0.7911, 0.5593], ["O", 0.7652, 0.5265, 0.8185], ["Be", 0.2353, 0.1098, 0.6721], ["Be", 0.9537, 0.5537, 0.7181], ["O", 0.6318, 0.2223, 0.5637], ["Be", 0.0327, 0.572, 0.9447], ["Mg", 0.8501, 0.2851, 0.7452], ["Mg", 0.7328, 0.9028, 0.5488], ["Be", 0.4762, 0.5909, 0.8606], ["O", 0.1352, 0.2101, 0.6019], ["O", 0.1756, 0.566, 0.6356], ["O", 0.0016, 0.9081, 0.8123], ["Be", 0.7447, 0.6248, 0.7255], ["O", 0.6767, 0.7621, 0.8103], ["O", 0.5096, 0.2023, 0.838], ["O", 0.6116, 0.1125, 0.9041], ["N", 0.8164, 0.5057, 0.5219], ["Be", 0.6939, 0.6861, 0.9338], ["Mg", 0.697, 0.3614, 0.5443], ["Be", 0.7765, 0.1987, 0.8221], ["Mg", 0.7954, 0.7612, 0.8546], ["O", 0.3552, 0.7371, 0.7534], ["Be", 0.0856, 0.4352, 0.8965], ["O", 0.3122, 0.4893, 0.8047], ["Be", 0.8055, 0.8214, 0.6196], ["N", 0.005, 0.708, 0.5303], ["Be", 0.3198, 0.3661, 0.7839], ["O", 0.2275, 0.2041, 0.9381], ["O", 0.614, 0.0021, 0.5679], ["O", 0.1567, 0.2133, 0.6906], ["Be", 0.5463, 0.1174, 0.9434], ["Mg", 0.9669, 0.279, 0.8479], ["N", 0.4685, 0.3475, 0.7873], ["Be", 0.8698, 0.5895, 0.8074], ["Mg", 0.5117, 0.6145, 0.7462], ["Be", 0.306, 0.814, 0.787], ["O", 0.653, 0.3556, 0.8982], ["N", 0.1834, 0.2737, 0.508], ["Be", 0.3916, 0.7555, 0.8602], ["Be", 0.6955, 0.5515, 0.5089], ["Be", 0.8602, 0.7558, 0.7031], ["Be", 0.3995, 0.2153, 0.8113], ["Be", 0.5283, 0.0885, 0.8033], ["Mg", 0.0258, 0.3132, 0.6835], ["O", 0.8484, 0.7971, 0.5709], ["O", 0.41, 0.9194, 0.5912], ["Be", 0.5502, 0.9032, 0.5869], ["Be", 0.2288, 0.2573, 0.7264], ["O", 0.2026, 0.1649, 0.7582], ["O", 0.9891, 0.8231, 0.9523], ["Mg", 0.042, 0.5165, 0.6094], ["N", 0.0041, 0.0654, 0.7398], ["N", 0.3507, 0.814, 0.6649], ["Be", 0.5198, 0.5695, 0.6728], ["O", 0.5045, 0.2708, 0.7078], ["O", 0.9639, 0.6495, 0.9155], ["O", 0.7345, 0.2146, 0.6359], ["Be", 0.074, 0.7363, 0.9346], ["O", 0.3146, 0.1369, 0.6389], ["O", 0.0093, 0.4595, 0.9307], ["Mg", 0.5247, 0.2695, 0.8911], ["Mg", 0.2442, 0.3661, 0.8621], ["O", 0.7137, 0.7314, 0.6286], ["Mg", 0.9179, 0.9301, 0.7623], ["Be", 0.032, 0.1435, 0.5932], ["O", 0.9981, 0.0196, 0.5885], ["Be", 0.9531, 0.4471, 0.7677], ["O", 0.594, 0.1349, 0.7663], ["O", 0.2494, 0.9753, 0.9378], ["Be", 0.5207, 0.2089, 0.5333], ["O", 0.7376, 0.757, 0.7286], ["Be", 0.5454, 0.0378, 0.8742], ["O", 0.3445, 0.6297, 0.8605], ["O", 0.0478, 0.7678, 0.6001], ["Mg", 0.1356, 0.9193, 0.8989], ["O", 0.7931, 0.229, 0.9347], ["Mg", 0.0208, 0.7195, 0.7845], ["Be", 0.8815, 0.2946, 0.9549], ["O", 0.7813, 0.9233, 0.8588], ["N", 0.4029, 0.56, 0.5522], ["N", 0.51, 0.6991, 0.6947], ["O", 0.1593, 0.6547, 0.8087], ["O", 0.4553, 0.2105, 0.9467], ["O", 0.8274, 0.2779, 0.5132], ["O", 0.9682, 0.7945, 0.7327], ["Be", 0.7185, 0.811, 0.7703], ["Be", 0.7408, 0.1281, 0.9059], ["O", 0.1577, 0.6065, 0.4859], ["Be", 0.6364, 0.4677, 0.6163], ["O", 0.9995, 0.2371, 0.9534], ["Be", 0.4323, 0.8862, 0.6364], ["Be", 0.1723, 0.1989, 0.8009], ["Be", 0.4356, 0.33, 0.7395], ["O", 0.9078, 0.3641, 0.7969], ["N", 0.223, 0.0096, 0.7007], ["O", 0.6699, 0.5429, 0.7466], ["Mg", 0.2744, 0.4853, 0.5955], ["N", 0.0174, 0.087, 0.5136], ["N", 0.0787, 0.0857, 0.9033], ["O", 0.6437, 0.5152, 0.6615], ["Be", 0.5028, 0.7476, 0.9112], ["O", 0.5982, 0.4647, 0.5121], ["Be", 0.7705, 0.1872, 0.6809], ["Be", 0.4784, 0.5818, 0.5908], ["Mg", 0.8538, 0.3063, 0.6187], ["Be", 0.693, 0.9334, 0.8243], ["N", 0.7183, 0.5514, 0.9355], ["Be", 0.8915, 0.1732, 0.537]]}, "structure_after_r2scan": {"lattice_angstrom": [[12.219, 0.0, 0.0], [0.0, 12.219, 0.0], [0.0, 0.0, 33.382]], "sites_fractional": [["In", 0.957, 0.9694, 0.4651], ["In", 0.2098, 0.2724, 0.4456], ["In", 0.9538, 0.5652, 0.4846], ["In", 0.2551, 0.7153, 0.4583], ["In", 0.477, 0.0562, 0.4704], ["In", 0.7281, 0.2055, 0.4583], ["In", 0.5446, 0.5246, 0.4478], ["In", 0.7295, 0.7571, 0.4506], ["As", 0.0887, 0.407, 0.4093], ["As", 0.3539, 0.1363, 0.413], ["As", 0.1207, 0.8653, 0.4211], ["As", 0.3782, 0.6095, 0.4073], ["As", 0.639, 0.3628, 0.4107], ["As", 0.8716, 0.1091, 0.412], ["As", 0.5969, 0.8965, 0.4161], ["As", 0.8733, 0.632, 0.414], ["In", 0.0001, 0.2495, 0.3668], ["In", 0.2382, 0.9904, 0.3689], ["In", 0.0036, 0.7514, 0.3682], ["In", 0.2414, 0.4891, 0.3644], ["In", 0.4983, 0.2503, 0.3665], ["In", 0.74, 0.9924, 0.3667], ["In", 0.4999, 0.753, 0.3674], ["In", 0.7552, 0.5006, 0.3666], ["As", 0.125, 0.125, 0.3203], ["As", 0.375, 0.375, 0.3203], ["As", 0.125, 0.625, 0.3203], ["As", 0.375, 0.875, 0.3203], ["As", 0.625, 0.125, 0.3203], ["As", 0.875, 0.375, 0.3203], ["As", 0.625, 0.625, 0.3203], ["As", 0.875, 0.875, 0.3203], ["In", 0.0, 0.0, 0.2745], ["In", 0.25, 0.25, 0.2745], ["In", 0.0, 0.5, 0.2745], ["In", 0.25, 0.75, 0.2745], ["In", 0.5, 0.0, 0.2745], ["In", 0.75, 0.25, 0.2745], ["In", 0.5, 0.5, 0.2745], ["In", 0.75, 0.75, 0.2745], ["As", 0.125, 0.375, 0.2288], ["As", 0.375, 0.125, 0.2288], ["As", 0.125, 0.875, 0.2288], ["As", 0.375, 0.625, 0.2288], ["As", 0.625, 0.375, 0.2288], ["As", 0.875, 0.125, 0.2288], ["As", 0.625, 0.875, 0.2288], ["As", 0.875, 0.625, 0.2288], ["In", 0.0, 0.25, 0.183], ["In", 0.25, 0.0, 0.183], ["In", 0.0, 0.75, 0.183], ["In", 0.25, 0.5, 0.183], ["In", 0.5, 0.25, 0.183], ["In", 0.75, 0.0, 0.183], ["In", 0.5, 0.75, 0.183], ["In", 0.75, 0.5, 0.183], ["As", 0.125, 0.125, 0.1373], ["As", 0.375, 0.375, 0.1373], ["As", 0.125, 0.625, 0.1373], ["As", 0.375, 0.875, 0.1373], ["As", 0.625, 0.125, 0.1373], ["As", 0.875, 0.375, 0.1373], ["As", 0.625, 0.625, 0.1373], ["As", 0.875, 0.875, 0.1373], ["In", 0.9994, 0.0005, 0.0918], ["In", 0.2484, 0.2515, 0.0931], ["In", 0.9953, 0.5056, 0.0904], ["In", 0.2542, 0.7482, 0.0919], ["In", 0.5042, 0.9966, 0.0909], ["In", 0.7488, 0.2503, 0.0899], ["In", 0.4961, 0.5042, 0.0903], ["In", 0.7533, 0.7467, 0.0909], ["As", 0.1462, 0.3955, 0.047], ["As", 0.3616, 0.1157, 0.0481], ["As", 0.1342, 0.8805, 0.0464], ["As", 0.3835, 0.6386, 0.0422], ["As", 0.6197, 0.3789, 0.0435], ["As", 0.8778, 0.123, 0.0446], ["As", 0.6416, 0.8807, 0.0445], ["As", 0.8644, 0.62, 0.0413], ["In", 0.0014, 0.2793, 0.0132], ["In", 0.2825, 0.9686, 0.9979], ["In", 0.0188, 0.7401, 0.0074], ["In", 0.2395, 0.5381, 0.9961], ["In", 0.5044, 0.2271, 0.0086], ["In", 0.7416, 0.0194, 0.9938], ["In", 0.5064, 0.7767, 0.9977], ["In", 0.7447, 0.4836, 0.9905], ["N", 0.1112, 0.6292, 0.9703], ["O", 0.7868, 0.9988, 0.932], ["Be", 0.15, 0.5504, 0.68], ["O", 0.198, 0.6827, 0.5578], ["O", 0.5411, 0.3452, 0.6118], ["Be", 0.6195, 0.4554, 0.9087], ["N", 0.3181, 0.303, 0.6002], ["O", 0.2589, 0.2442, 0.8168], ["Be", 0.2349, 0.5534, 0.8354], ["O", 0.418, 0.9011, 0.9707], ["N", 0.7471, 0.0279, 0.6915], ["O", 0.1715, 0.9583, 0.8478], ["O", 0.8793, 0.1991, 0.6912], ["O", 0.7471, 0.4158, 0.5951], ["O", 0.6885, 0.2536, 0.7169], ["Mg", 0.4158, 0.2205, 0.6519], ["O", 0.9803, 0.3553, 0.631], ["Be", 0.5629, 0.2594, 0.8057], ["Mg", 0.2672, 0.6476, 0.9118], ["Be", 0.8158, 0.4996, 0.5686], ["Mg", 0.9153, 0.1015, 0.9246], ["Be", 0.3727, 0.9033, 0.9233], ["Be", 0.6258, 0.681, 0.5904], ["O", 0.1385, 0.7369, 0.8956], ["O", 0.0982, 0.4007, 0.568], ["Be", 0.6586, 0.0914, 0.5429], ["O", 0.8278, 0.124, 0.7861], ["N", 0.1093, 0.7975, 0.6726], ["O", 0.3197, 0.5182, 0.9426], ["O", 0.4213, 0.9819, 0.8894], ["Mg", 0.8575, 0.5004, 0.9039], ["O", 0.5197, 0.1286, 0.6246], ["O", 0.498, 0.4887, 0.8952], ["O", 0.9472, 0.9915, 0.6652], ["O", 0.6895, 0.2876, 0.8114], ["O", 0.1297, 0.891, 0.5466], ["Mg", 0.2772, 0.0077, 0.7539], ["Be", 0.8881, 0.7759, 0.5264], ["O", 0.8425, 0.3709, 0.8703], ["Be", 0.5801, 0.1952, 0.7297], ["Be", 0.2223, 0.8662, 0.6787], ["O", 0.8871, 0.5746, 0.5962], ["Be", 0.0915, 0.3632, 0.5232], ["Be", 0.1069, 0.0875, 0.7249], ["Be", 0.6045, 0.2206, 0.6104], ["O", 0.0397, 0.5912, 0.6981], ["Be", 0.8743, 0.3756, 0.5084], ["Be", 0.3246, 0.4414, 0.7103], ["Mg", 0.3063, 0.2437, 0.5405], ["Be", 0.091, 0.208, 0.9195], ["Be", 0.8941, 0.7434, 0.9284], ["O", 0.8326, 0.8511, 0.4943], ["Be", 0.4354, 0.4472, 0.8017], ["Be", 0.4702, 0.4458, 0.5295], ["Be", 0.0885, 0.1615, 0.5082], ["N", 0.6351, 0.6418, 0.4822], ["Mg", 0.0494, 0.9181, 0.7057], ["Be", 0.2349, 0.2093, 0.6147], ["O", 0.9271, 0.2103, 0.5767], ["O", 0.3536, 0.3296, 0.9001], ["Be", 0.1842, 0.066, 0.9262], ["Be", 0.3823, 0.7417, 0.7074], ["O", 0.8284, 0.5967, 0.6961], ["O", 0.377, 0.7732, 0.9077], ["N", 0.3557, 0.7469, 0.5078], ["O", 0.8467, 0.8082, 0.6614], ["O", 0.4162, 0.5773, 0.6307], ["O", 0.5895, 0.561, 0.5849], ["O", 0.9931, 0.3986, 0.4977], ["O", 0.2439, 0.5353, 0.7081], ["Mg", 0.6152, 0.7781, 0.6733], ["Mg", 0.886, 0.0297, 0.8412], ["Mg", 0.7153, 0.0423, 0.75], ["O", 0.587, 0.775, 0.5624], ["Be", 0.7614, 0.282, 0.8912], ["N", 0.287, 0.3311, 0.7339], ["O", 0.942, 0.3996, 0.7219], ["Mg", 0.2388, 0.5867, 0.762], ["Be", 0.1247, 0.8952, 0.81], ["O", 0.3676, 0.8066, 0.8237], ["Be", 0.9329, 0.6874, 0.5774], ["O", 0.2124, 0.8745, 0.7776], ["Be", 0.3303, 0.2347, 0.9306], ["O", 0.7899, 0.0571, 0.5474], ["Mg", 0.336, 0.9546, 0.8399], ["Be", 0.8469, 0.0106, 0.5857], ["O", 0.5224, 0.6915, 0.8662], ["Be", 0.0948, 0.0601, 0.8562], ["Be", 0.5712, 0.6684, 0.8243], ["Be", 0.1162, 0.6444, 0.5229], ["Be", 0.4383, 0.3299, 0.5859], ["Be", 0.0375, 0.7173, 0.6977], ["N", 0.8029, 0.155, 0.8661], ["Mg", 0.2865, 0.8522, 0.5467], ["Mg", 0.4449, 0.0546, 0.5818], ["O", 0.9092, 0.6497, 0.8348], ["Mg", 0.6412, 0.0282, 0.6396], ["O", 0.4092, 0.1185, 0.5292], ["O", 0.3823, 0.0618, 0.7959], ["Mg", 0.7677, 0.5703, 0.6416], ["Be", 0.3137, 0.6433, 0.5365], ["O", 0.1499, 0.4949, 0.87], ["Be", 0.9018, 0.0709, 0.6988], ["Mg", 0.1758, 0.7076, 0.6276], ["N", 0.0357, 0.1288, 0.8203], ["O", 0.9263, 0.5552, 0.768], ["N", 0.7731, 0.7646, 0.9149], ["Be", 0.6435, 0.5135, 0.7912], ["O", 0.4508, 0.3207, 0.537], ["O", 0.5424, 0.8864, 0.6357], ["O", 0.4506, 0.467, 0.7064], ["Be", 0.0443, 0.9823, 0.5473], ["Be", 0.0433, 0.3, 0.5939], ["O", 0.7727, 0.9409, 0.6135], ["Mg", 0.6, 0.3916, 0.7041], ["N", 0.5192, 0.55, 0.8081], ["O", 0.5957, 0.0978, 0.9854], ["Be", 0.784, 0.3802, 0.8251], ["Be", 0.9622, 0.1069, 0.7799], ["O", 0.7462, 0.9059, 0.7799], ["Be", 0.4078, 0.6854, 0.654], ["O", 0.09, 0.2955, 0.8835], ["Be", 0.3907, 0.4481, 0.9148], ["O", 0.8616, 0.36, 0.9904], ["Be", 0.8247, 0.9464, 0.6631], ["Mg", 0.057, 0.6345, 0.8604], ["Be", 0.7707, 0.8928, 0.9051], ["Mg", 0.9977, 0.872, 0.6317], ["Mg", 0.5111, 0.7028, 0.5173], ["N", 0.6068, 0.1387, 0.4942], ["O", 0.5711, 0.7153, 0.9456], ["O", 0.581, 0.9841, 0.8312], ["Be", 0.0871, 0.7737, 0.5587], ["O", 0.75, 0.5035, 0.8157], ["Be", 0.2113, 0.092, 0.6721], ["Be", 0.9345, 0.5347, 0.7164], ["O", 0.6209, 0.2072, 0.5619], ["Be", 0.0241, 0.554, 0.9461], ["Mg", 0.8289, 0.269, 0.7453], ["Mg", 0.7186, 0.8886, 0.5479], ["Be", 0.4666, 0.5666, 0.859], ["O", 0.1147, 0.1911, 0.6008], ["O", 0.1624, 0.5457, 0.6333], ["O", 0.0031, 0.8572, 0.8085], ["Be", 0.7255, 0.6064, 0.7239], ["O", 0.6718, 0.7306, 0.8088], ["O", 0.4961, 0.1803, 0.8377], ["O", 0.5995, 0.0951, 0.9047], ["N", 0.8043, 0.4877, 0.52], ["Be", 0.689, 0.6722, 0.9321], ["Mg", 0.6882, 0.346, 0.5417], ["Be", 0.76, 0.1837, 0.8216], ["Mg", 0.788, 0.7443, 0.8532], ["O", 0.3452, 0.7101, 0.7511], ["Be", 0.0773, 0.4153, 0.8964], ["O", 0.2987, 0.4632, 0.8047], ["Be", 0.7861, 0.8031, 0.6181], ["N", 0.9914, 0.6927, 0.5288], ["Be", 0.3047, 0.3411, 0.7833], ["O", 0.2177, 0.1833, 0.9371], ["O", 0.5903, 0.9848, 0.5611], ["O", 0.1319, 0.1925, 0.6919], ["Be", 0.5393, 0.1071, 0.9446], ["Mg", 0.9546, 0.2629, 0.8476], ["N", 0.4521, 0.3207, 0.7856], ["Be", 0.855, 0.5667, 0.8066], ["Mg", 0.4929, 0.5963, 0.7445], ["Be", 0.3053, 0.7906, 0.7851], ["O", 0.6446, 0.3363, 0.8983], ["N", 0.1697, 0.2578, 0.5065], ["Be", 0.3874, 0.7321, 0.8587], ["Be", 0.6848, 0.536, 0.5066], ["Be", 0.8415, 0.7378, 0.7017], ["Be", 0.3849, 0.1923, 0.8108], ["Be", 0.5158, 0.0694, 0.8032], ["Mg", 0.0051, 0.2924, 0.6835], ["O", 0.8338, 0.7803, 0.5695], ["O", 0.3954, 0.8997, 0.5869], ["Be", 0.5352, 0.8802, 0.5843], ["Be", 0.2067, 0.2354, 0.727], ["O", 0.1824, 0.1415, 0.7587], ["O", 0.9912, 0.8138, 0.9476], ["Mg", 0.0243, 0.4977, 0.6102], ["N", 0.9833, 0.0405, 0.7398], ["N", 0.332, 0.795, 0.6614], ["Be", 0.5018, 0.5499, 0.6704], ["O", 0.4836, 0.2422, 0.7058], ["O", 0.9578, 0.6343, 0.917], ["O", 0.7147, 0.1973, 0.6358], ["Be", 0.0673, 0.7136, 0.9325], ["O", 0.2909, 0.1211, 0.6399], ["O", 0.0017, 0.4432, 0.9303], ["Mg", 0.5141, 0.2539, 0.8899], ["Mg", 0.2333, 0.3462, 0.8605], ["O", 0.6959, 0.7115, 0.6266], ["Mg", 0.908, 0.9029, 0.7648], ["Be", 0.0113, 0.1246, 0.5934], ["O", 0.9779, 0.0004, 0.5876], ["Be", 0.9371, 0.4284, 0.7664], ["O", 0.5821, 0.12, 0.7667], ["O", 0.2397, 0.9555, 0.9364], ["Be", 0.5206, 0.2065, 0.5287], ["O", 0.7184, 0.7384, 0.727], ["Be", 0.5319, 0.0256, 0.873], ["O", 0.3359, 0.6078, 0.8595], ["O", 0.0321, 0.7464, 0.5994], ["Mg", 0.1162, 0.8957, 0.9021], ["O", 0.7853, 0.2115, 0.9362], ["Mg", 0.0072, 0.6992, 0.7849], ["Be", 0.8725, 0.2803, 0.9553], ["O", 0.7801, 0.9108, 0.8574], ["N", 0.3864, 0.537, 0.5495], ["N", 0.4931, 0.6795, 0.6916], ["O", 0.1484, 0.6305, 0.8078], ["O", 0.4454, 0.197, 0.9472], ["O", 0.8183, 0.2607, 0.511], ["O", 0.9493, 0.7721, 0.7304], ["Be", 0.7045, 0.7885, 0.7697], ["Be", 0.7293, 0.1136, 0.9062], ["O", 0.1458, 0.5959, 0.4832], ["Be", 0.6196, 0.4489, 0.6141], ["O", 0.9922, 0.2235, 0.9535], ["Be", 0.4134, 0.8702, 0.6332], ["Be", 0.155, 0.172, 0.8016], ["Be", 0.4155, 0.3003, 0.7383], ["O", 0.8961, 0.3441, 0.7961], ["N", 0.2015, 0.9897, 0.7002], ["O", 0.6518, 0.5224, 0.7441], ["Mg", 0.2575, 0.4614, 0.5934], ["N", 0.0018, 0.0725, 0.5136], ["N", 0.0656, 0.0663, 0.9035], ["O", 0.6259, 0.496, 0.659], ["Be", 0.4973, 0.7288, 0.9097], ["O", 0.5861, 0.4501, 0.5089], ["Be", 0.7516, 0.1698, 0.6809], ["Be", 0.4616, 0.5617, 0.5884], ["Mg", 0.8346, 0.2879, 0.6181], ["Be", 0.6899, 0.926, 0.8241], ["N", 0.7115, 0.5372, 0.9324], ["Be", 0.8774, 0.1553, 0.5356]]}, "definitions": "The barrier for holes is the channel's valence edge less the insulator's, and that for electrons is the insulator's conduction edge less the channel's. By our own rule, the glass's valence edge passes over one filled level for every 20 anions, which in oxides usually puts it 0.2 to 0.7 eV under the highest, and with nitrogen can put it further. Its conduction edge passes over up to as many empty levels that are spread over fewer than ten atoms.", "run_times": ["r²SCAN and HSE06 on the channel's crystal in our DFT code (8 atoms): 52 s on 16 vCPUs (AMD EPYC).", "melt, quench and vibrations of the glass with PET-MAD, 6 runs (147 atoms): 3,899 to 4,101 s each on 4 vCPUs (AMD EPYC).", "r²SCAN relaxation of the glass in our DFT code, 6 runs (147 atoms): 151 to 404 s each on 16 vCPUs (AMD EPYC, Intel Xeon).", "levels of the glass in our DFT code, once with HSE06 and twice with dielectric-dependent PBE0, 6 runs (147 atoms): 211 to 841 s each on 16 vCPUs (AMD EPYC, Intel Xeon).", "melt and quench of the insulator on the channel with PET-MAD, 10 runs (328 atoms): 1,598 to 2,712 s each on 16 vCPUs (AMD EPYC).", "r²SCAN relaxation of the stack in our DFT code, 10 runs (328 atoms): 395 to 664 s each on 16 vCPUs (AMD EPYC, Intel Xeon)."]}